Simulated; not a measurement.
{"material": "amorphous SiO₂/largely crystalline HfO₂ with an oxide layer of 75% Ga and 25% Y", "family": "dipole layers between amorphous silica and largely crystalline hafnia", "design": {"dopant": "Ga", "codopant": "Y", "share": 25}, "added_cations_1e14_per_cm2": {"Ga": 5.44, "Y": 1.81}, "method": "Learned potentials made this structure. NEP89 quenched the two films, and PET-MAD relaxed them, and then, with every mass set to 25 u, melted the middle of the stack at 5000 K, held it at 3200 K for 4.5 ps, cooled it to 1400 K in 9 ps and then to 100 K, and relaxed it. r²SCAN at 500 eV (PAW, Γ point, dipole correction) then relaxed it for up to 12 steps, towards 0.12 eV/Å. Atoms tagged 0 stayed where the potentials put them, and those tagged 2 moved as one body. The undoped stacks' and crystalline oxides' values were calculated beforehand in the DFT code, with the same PAW files. A threshold shift is the vacuum step of a blank, which is the same stack with a layer of HfO₂, less this stack's.", "check_against_measurements": "This method missed its check: for six elements, differences between mean shifts were 0.32 V off, where 0.25 was allowed and predicting no change gives 0.44. That supports a large change's direction, and not its size. The other quantities are unchecked. No measured shift was compared for Ga. Measured with Y alone, in other stacks: −0.14 V for 0.1 nm of its oxide, and −0.22 V for 0.7 nm (Zheng et al., IEEE Transactions on Electron Devices, 2022).", "limits": "There is no silicon channel, gate metal or fixed charge, and the layer was put at the interface by hand. The potentials have no explicit long-range electrostatics. PET-MAD's energies favour large dipoles more than r²SCAN's do, so it probably exaggerates differences between layers. The slab's free faces can set its gap. The melt's height is fixed by an assumed volume for each oxide, which the added thickness mostly repeats.", "note": "This is one small glass. Its step scatters from glass to glass by 0.6 to 1.2 V, depending on the layer, so only the mean of many is a prediction. A state's shares are as the DFT code divides it among the atoms, and another division would give other shares.", "zero_of_the_shifts": "The blank only adds HfO₂ to HfO₂, which should shift nothing, yet its vacuum step lies 0.26 ± 0.05 V from that of the stack with no layer, for an unknown cause. So the zero of these shifts is unsure by about that much, and those from the blank were mostly more negative than the measured ones. This layer's mean shift is negative from the blank and positive from the stack with no layer, so the calculation doesn't show which way it moves a threshold.", "threshold_shift_of_all_cells_V": {"mean": -0.03, "standard_error": 0.063, "cells": 128, "mean_from_the_stack_with_no_layer": 0.234}, "r2SCAN": {"vacuum_step_hafnia_less_silica_eV": -1.067, "slab_gap_eV": 4.026, "highest_filled_state_shares": {"O": 0.95, "Si": 0.0, "Hf": 0.05, "Ga": 0.0, "Y": 0.0}, "lowest_empty_state_shares": {"O": 0.59, "Si": 0.04, "Hf": 0.14, "Ga": 0.18, "Y": 0.05}, "threshold_shift_V": -0.758, "largest_force_left_eV_per_angstrom": 0.076, "dopants": {"Ga": {"effective_coordination_number": 3.98, "oxygen_bond_angstrom": 1.863, "share_of_its_oxygens_on_Si": 0.55, "share_of_its_oxygens_on_Hf": 0.5}, "Y": {"effective_coordination_number": 4.89, "oxygen_bond_angstrom": 2.277, "share_of_its_oxygens_on_Si": 0.44, "share_of_its_oxygens_on_Hf": 0.56}}, "Si_O_Si_bridges": 41, "oxygens_on_one_Si": 14, "O_O_bonds": 0}, "structure_from_the_learned_potentials": {"cell_angstrom": [10.5, 10.5, 28.0], "elements": "O Si O O O O O O Si Si O O O Si O O O Si O O Si O O O Si Si O Si Si Si Si O O O O O O Si Si O Si O Si O O O O O Si Si O O O Si O O O Si O O Si O Si O O Si Si O O O O O Hf O O O Hf O O O O O O O O O Hf O Hf O O O O O O O Hf O O O O O Hf O Hf O O O Hf O Hf Hf Hf O O O Hf O Hf Hf O O O Hf Hf O Hf O Hf O O Hf O O O Hf O Hf Hf Hf O Hf O O O O O O Ga Ga Ga Ga Ga O O O O Y Ga Y O O O O", "tags": "11000011000111110101000110110001100010001001010111000100100101010110100021211122221122221212212211122111121222221212111121122122212211111212211111111111111111111111", "positions_angstrom": [[0.228, 2.366, 10.118], [0.734, 1.187, 9.122], [7.84, 9.416, 5.486], [8.157, 5.403, 7.275], [1.144, 0.239, 5.733], [3.814, 4.537, 5.473], [6.506, 0.906, 9.626], [5.271, 3.292, 9.896], [5.002, 1.686, 6.008], [2.759, 5.348, 6.436], [5.724, 2.92, 5.262], [4.951, 2.539, 12.459], [4.103, 10.492, 9.334], [5.045, 0.891, 12.775], [2.787, 3.642, 14.618], [7.648, 5.173, 12.223], [7.448, 3.324, 8.784], [8.617, 5.746, 11.024], [1.737, 1.59, 7.855], [3.122, 2.229, 10.583], [8.158, 5.497, 5.648], [0.932, 2.723, 5.535], [3.029, 6.828, 5.854], [7.59, 6.976, 10.578], [10.062, 8.242, 11.635], [9.995, 9.21, 8.538], [9.922, 8.666, 10.066], [10.348, 2.353, 11.727], [6.322, 9.556, 6.052], [4.019, 7.942, 6.47], [8.679, 4.283, 8.326], [5.849, 8.761, 10.102], [9.136, 5.022, 9.685], [1.177, 5.092, 6.335], [6.14, 9.698, 7.67], [0.122, 8.522, 5.49], [1.142, 2.012, 12.67], [4.744, 5.787, 8.332], [5.435, 4.437, 5.717], [9.903, 0.354, 8.588], [6.002, 7.247, 10.612], [5.652, 0.36, 5.392], [0.051, 3.935, 6.112], [2.785, 6.673, 13.894], [9.838, 3.474, 7.507], [5.317, 6.008, 9.808], [8.956, 8.503, 7.526], [1.646, 0.209, 10.099], [3.154, 0.604, 10.509], [6.176, 2.356, 8.928], [4.578, 7.365, 7.907], [5.369, 8.294, 5.638], [9.338, 4.465, 5.159], [8.392, 2.072, 15.097], [8.583, 6.984, 5.248], [2.973, 9.179, 6.379], [9.187, 1.246, 11.945], [1.333, 9.26, 6.336], [5.412, 1.902, 7.553], [3.69, 4.687, 11.621], [9.041, 8.372, 5.904], [6.403, 0.104, 12.524], [1.845, 1.586, 6.235], [1.652, 1.454, 15.814], [5.596, 4.886, 7.279], [4.221, 3.274, 11.127], [5.664, 10.068, 9.169], [3.397, 1.702, 5.825], [3.828, 0.166, 11.955], [3.217, 5.222, 8.019], [0.969, 8.95, 7.893], [6.674, 5.241, 5.018], [6.529, 7.649, 22.555], [2.797, 9.251, 15.103], [10.485, 5.91, 22.929], [1.432, 6.312, 19.023], [8.249, 9.412, 16.381], [6.891, 8.611, 15.065], [2.427, 9.407, 22.976], [5.232, 9.398, 22.925], [2.745, 4.151, 21.152], [0.026, 4.162, 20.966], [4.073, 9.303, 19.217], [6.629, 10.008, 17.441], [2.427, 5.901, 22.97], [8.001, 0.652, 21.165], [6.527, 0.65, 22.552], [7.673, 9.403, 22.982], [0.539, 4.516, 18.84], [0.032, 0.654, 20.969], [4.826, 1.049, 14.404], [10.477, 2.414, 22.92], [2.751, 0.652, 21.161], [9.828, 0.08, 17.035], [5.282, 7.644, 20.967], [8.004, 7.656, 21.171], [1.266, 9.922, 16.313], [8.331, 0.465, 14.718], [7.284, 2.971, 14.246], [5.275, 4.148, 20.959], [2.421, 2.406, 22.971], [4.544, 3.509, 16.726], [5.33, 0.572, 18.751], [9.5, 9.445, 19.364], [2.631, 2.2, 17.567], [0.034, 7.668, 20.976], [2.074, 4.238, 17.327], [7.998, 4.158, 21.159], [3.865, 5.901, 21.442], [7.668, 2.403, 22.971], [9.116, 5.906, 21.455], [1.278, 4.155, 22.549], [2.668, 5.506, 15.76], [5.28, 0.645, 20.964], [1.379, 8.434, 17.796], [5.23, 5.894, 22.921], [3.117, 7.525, 18.61], [7.937, 2.186, 16.614], [10.275, 7.64, 18.838], [4.833, 3.249, 14.768], [5.226, 2.402, 22.918], [9.068, 7.603, 17.074], [0.139, 8.876, 15.045], [1.283, 7.656, 22.559], [1.278, 0.655, 22.554], [4.036, 5.812, 19.312], [3.867, 9.402, 21.448], [7.673, 5.899, 22.98], [9.111, 2.407, 21.446], [6.373, 2.353, 18.809], [10.483, 9.414, 22.94], [3.862, 2.402, 21.441], [3.906, 2.334, 19.235], [0.864, 6.146, 15.641], [6.707, 4.916, 18.152], [7.99, 3.434, 18.102], [1.124, 2.578, 18.92], [6.523, 4.151, 22.547], [10.449, 0.792, 18.881], [9.12, 9.407, 21.46], [2.752, 7.654, 21.164], [5.053, 4.128, 18.747], [9.181, 2.39, 19.326], [9.424, 5.877, 19.383], [1.743, 0.401, 18.135], [5.454, 7.133, 12.171], [3.636, 6.94, 16.814], [8.578, 5.712, 14.656], [1.58, 8.156, 14.013], [4.129, 5.94, 12.858], [8.198, 0.086, 12.836], [1.218, 2.507, 14.383], [8.619, 4.177, 13.506], [4.196, 0.725, 17.127], [9.796, 3.832, 12.131], [5.042, 5.126, 14.276], [9.787, 6.624, 11.754], [4.876, 9.718, 15.688], [9.615, 5.996, 16.137], [7.42, 7.189, 13.46], [8.752, 8.831, 12.523], [0.972, 8.547, 12.322], [9.654, 4.496, 17.292], [9.793, 2.855, 14.71]]}, "structure_after_r2SCAN": {"cell_angstrom": [10.5, 10.5, 28.0], "elements": "O Si O O O O O O Si Si O O O Si O O O Si O O Si O O O Si Si O Si Si Si Si O O O O O O Si Si O Si O Si O O O O O Si Si O O O Si O O O Si O O Si O Si O O Si Si O O O O O Hf O O O Hf O O O O O O O O O Hf O Hf O O O O O O O Hf O O O O O Hf O Hf O O O Hf O Hf Hf Hf O O O Hf O Hf Hf O O O Hf Hf O Hf O Hf O O Hf O O O Hf O Hf Hf Hf O Hf O O O O O O Ga Ga Ga Ga Ga O O O O Y Ga Y O O O O", "tags": "11000011000111110101000110110001100010001001010111000100100101010110100021211122221122221212212211122111121222221212111121122122212211111212211111111111111111111111", "positions_angstrom": [[0.267, 2.374, 10.055], [0.744, 1.169, 9.101], [7.84, 9.416, 5.486], [8.157, 5.403, 7.275], [1.144, 0.239, 5.733], [3.814, 4.537, 5.473], [6.471, 0.897, 9.629], [5.254, 3.296, 9.83], [5.002, 1.686, 6.008], [2.759, 5.348, 6.436], [5.724, 2.92, 5.262], [5.001, 2.414, 12.337], [4.08, 10.406, 9.276], [5.086, 0.767, 12.657], [2.884, 3.459, 14.456], [7.654, 5.034, 12.108], [7.448, 3.324, 8.784], [8.625, 5.697, 10.979], [1.737, 1.59, 7.855], [3.14, 2.14, 10.512], [8.158, 5.497, 5.648], [0.932, 2.723, 5.535], [3.029, 6.828, 5.854], [7.614, 6.947, 10.561], [10.113, 8.175, 11.586], [9.995, 9.21, 8.538], [9.928, 8.601, 10.03], [10.379, 2.294, 11.651], [6.322, 9.556, 6.052], [4.019, 7.942, 6.47], [8.679, 4.283, 8.326], [5.881, 8.742, 10.091], [9.197, 5.018, 9.652], [1.177, 5.092, 6.335], [6.14, 9.698, 7.67], [0.122, 8.522, 5.49], [1.166, 1.856, 12.55], [4.744, 5.787, 8.332], [5.435, 4.437, 5.717], [9.903, 0.354, 8.588], [6.027, 7.23, 10.594], [5.652, 0.36, 5.392], [0.051, 3.935, 6.112], [2.829, 6.5, 13.747], [9.838, 3.474, 7.507], [5.33, 6.0, 9.8], [8.956, 8.503, 7.526], [1.622, 0.153, 10.066], [3.14, 0.519, 10.458], [6.181, 2.346, 8.914], [4.578, 7.365, 7.907], [5.369, 8.294, 5.638], [9.338, 4.465, 5.159], [8.484, 1.915, 14.969], [8.583, 6.984, 5.248], [2.973, 9.179, 6.379], [9.167, 1.232, 11.804], [1.333, 9.26, 6.336], [5.412, 1.902, 7.553], [3.69, 4.591, 11.557], [9.041, 8.372, 5.904], [6.442, -0.016, 12.39], [1.845, 1.586, 6.235], [1.78, 1.243, 15.628], [5.596, 4.886, 7.279], [4.224, 3.19, 11.06], [5.656, 10.044, 9.161], [3.397, 1.702, 5.825], [3.838, 0.059, 11.878], [3.217, 5.222, 8.019], [0.969, 8.95, 7.893], [6.674, 5.241, 5.018], [6.673, 7.4, 22.339], [2.913, 9.062, 14.926], [10.63, 5.661, 22.712], [1.554, 6.075, 18.806], [8.385, 9.222, 16.242], [7.003, 8.464, 14.926], [2.571, 9.157, 22.76], [5.376, 9.149, 22.709], [2.89, 3.902, 20.936], [0.17, 3.913, 20.749], [4.211, 9.072, 19.01], [6.782, 9.825, 17.3], [2.572, 5.651, 22.754], [8.146, 0.403, 20.948], [6.672, 0.4, 22.336], [7.818, 9.154, 22.765], [0.678, 4.274, 18.627], [0.177, 0.404, 20.752], [4.898, 0.905, 14.279], [10.622, 2.164, 22.703], [2.896, 0.402, 20.944], [9.954, -0.088, 16.832], [5.427, 7.394, 20.751], [8.148, 7.407, 20.955], [1.388, 9.716, 16.137], [8.409, 0.317, 14.581], [7.358, 2.804, 14.111], [5.419, 3.899, 20.743], [2.566, 2.156, 22.754], [4.644, 3.271, 16.565], [5.47, 0.356, 18.568], [9.628, 9.209, 19.139], [2.767, 1.98, 17.37], [0.178, 7.418, 20.76], [2.198, 4.019, 17.133], [8.142, 3.908, 20.942], [4.01, 5.651, 21.226], [7.813, 2.153, 22.754], [9.26, 5.657, 21.239], [1.422, 3.906, 22.332], [2.749, 5.31, 15.582], [5.425, 0.396, 20.748], [1.501, 8.223, 17.623], [5.375, 5.645, 22.704], [3.242, 7.298, 18.42], [8.015, 2.028, 16.477], [10.4, 7.402, 18.634], [4.954, 3.078, 14.619], [5.371, 2.152, 22.701], [9.173, 7.394, 16.895], [0.222, 8.676, 14.892], [1.428, 7.407, 22.342], [1.423, 0.406, 22.337], [4.153, 5.576, 19.103], [4.012, 9.152, 21.231], [7.818, 5.65, 22.763], [9.256, 2.157, 21.229], [6.509, 2.156, 18.653], [10.628, 9.165, 22.723], [4.006, 2.153, 21.225], [4.037, 2.095, 19.038], [0.948, 5.962, 15.493], [6.809, 4.72, 17.952], [8.11, 3.257, 17.971], [1.268, 2.343, 18.716], [6.668, 3.901, 22.331], [10.59, 0.574, 18.683], [9.264, 9.157, 21.243], [2.897, 7.405, 20.947], [5.177, 3.904, 18.553], [9.333, 2.164, 19.121], [9.545, 5.621, 19.164], [1.878, 0.173, 17.938], [5.509, 7.082, 12.156], [3.748, 6.734, 16.62], [8.623, 5.55, 14.534], [1.662, 7.973, 13.874], [4.22, 5.824, 12.762], [8.234, 0.026, 12.705], [1.304, 2.35, 14.259], [8.644, 4.043, 13.393], [4.337, 0.503, 16.945], [9.893, 3.778, 12.091], [5.091, 4.976, 14.172], [9.757, 6.57, 11.77], [5.003, 9.516, 15.525], [9.706, 5.78, 15.982], [7.551, 7.085, 13.355], [8.835, 8.794, 12.464], [1.066, 8.416, 12.194], [9.783, 4.253, 17.084], [9.882, 2.68, 14.599]]}, "run_times": ["melt and quench of 2 cells with the learned potential PET-MAD, 64 runs (164 atoms): 2,656 to 9,174 s each on 4 vCPUs (AMD EPYC, Intel Xeon).", "r²SCAN relaxation, 128 runs (164 atoms): 116 to 869 s each on 16 vCPUs (AMD EPYC, Intel Xeon).", "HSE06 single point, 4 runs (164 atoms): 796 to 1,583 s each on 16 vCPUs (Intel Xeon)."]}